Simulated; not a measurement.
{"formula": "Co5Ni", "space_group": "Cm", "property": "plasma frequency and Fermi velocity", "method": {"name": "r²SCAN", "program": "The DFT code and BoltzTraP2 26.3.1", "known_error": "In our tests on 28 metals, its plasma frequencies missed the measured ones by 13% in the median and were mostly too high, most of all in the magnets Fe and FeSn, at 1.7 and 2.6 times the measured."}, "notes": ["BoltzTraP2 interpolated the bands from 845 irreducible k-points. The sums over the Fermi surface are at 300 K, without spin–orbit coupling. The plasma frequency is Drude's, unscreened. All electrons are taken to have one mean free path λ, which isn't calculated. Correlations that make electrons heavier are left out.", "These are the figures of the magnetic order that is given, and can change much with that order.", "The remaining notes are on the crystal's structure and ground state.", "r²SCAN puts the magnetic metals Cr, Fe and Co too low in energy beside many of their compounds, so one that has been made can seem unstable, most of all where that element is among its competing phases.", "r²SCAN can give a metal moments that are too large, or that the real one lacks, and can choose the wrong order."], "values": {"plasma_frequency_eV": 6.66, "rms_fermi_velocity_1e5_m_per_s": 4.79, "resistivity_times_mean_free_path_1e-16_ohm_m2": 7.38, "lowest_plasma_frequency_eV": 6.31, "highest_plasma_frequency_eV": 7.1, "resistivity_times_mean_free_path_along_best_axis_1e-16_ohm_m2": 6.88, "resistivity_times_mean_free_path_along_worst_axis_1e-16_ohm_m2": 8.59, "spin_polarisation_of_current_percent": 64}, "structure": {"cell": {"a": 9.095, "b": 2.463, "c": 5.887, "beta": 104.75}, "sites": [["Co", "2a", 0, 0, 0], ["Co", "2a", 0.0569, 0, 0.6142], ["Co", "2a", 0.332, 0, 0.6663], ["Co", "2a", 0.3876, 0, 0.2827], ["Co", "2a", 0.6657, 0, 0.3328], ["Ni", "2a", 0.7233, 0, 0.9468]], "relaxed_in": "r²SCAN", "starting_structure": "a calculated one from the Alexandria database"}, "ground_state": {"method": "r²SCAN", "program": "dft", "energy_above_hull_meV_per_atom": 27, "magnetic_order": "ferromagnetic"}, "notes_on_the_results": {"notes": ["The plasma frequency is 7.10 eV along b, 6.53 at 2° from a and 6.31 at 2° from the normal to the ab plane, with a root mean square of 6.66.", "The resistivity times λ is 6.88 × 10⁻¹⁶ Ω m² along b, 6.90 at 12° from a and 8.59 at 12° from the normal to the ab plane, with a harmonic mean of 7.38.", "The mean plasma frequency is 6.03 eV for the majority spin and 2.82 eV for the minority spin, which add in squares. In these sums the two spins have 0.13 and 0.66 states per eV and atom, with root-mean-square velocities of 10.9 and 2.22 × 10⁵ m/s. With one relaxation time, the current's spin polarisation is 64%, in favour of the majority spin."]}, "run_times": {"this_property": ["r²SCAN single point with band energies, 4 runs (6 atoms, 1,536 k-points, spin-polarised): from 33 s (bands at 314 k-points) to 47 s (bands at 320 k-points) on 16 vCPUs (AMD EPYC), summing to 2.6 min.", "BoltzTraP2, band interpolation and Boltzmann transport, 2 runs (6 atoms, 15 bands): 29 s (314 irreducible k-points) and 31 s (845 irreducible k-points) on 4 vCPUs (AMD EPYC).", "Together these used 46 vCPU-minutes."]}}